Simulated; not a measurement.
{"formula": "CoSnF6", "space_group": "R-3", "property": "electric field gradients and quadrupole couplings", "method": {"name": "r²SCAN+U (U = 2.3 eV on Co)", "program": "dft", "known_error": "In our tests on 74 crystals, none a known magnet or with a U, 83 quadrupole couplings lay typically 10% from the measured ones, but small ones can be far off, and in four salts with nearly degenerate d orbitals Fe's Mössbauer splittings were mostly 1.6 to 3 times too large."}, "notes": ["The gradients are for atoms at rest. Vzz is the tensor's principal value of largest size. A coupling is the size of eQVzz/h, for the isotope's tabulated quadrupole moment Q (Stone, IAEA, INDC(NDS)-0833, 2021).", "Spin–orbit coupling is left out, which can move the gradients at and beside Sn. In our tests it moved some heavy elements' by next to nothing, and Bi's in Bi₂Se₃ by over half.", "The gradients are those of the magnetic state, whose order, uneven filling of the orbitals or slight distortion can give a site a gradient or an asymmetry that the structure's symmetry forbids. Where it makes a site's atoms differ, the largest is given. An NQR line leaves out the hyperfine field of that order, which would split it.", "The remaining notes are on the crystal's structure and ground state.", "In our tests on five chlorides and bromides, the gap in r²SCAN with a U was up to 1.5 eV too narrow. We have tested no fluoride, whose gap may be several eV too narrow.", "r²SCAN+U can choose the wrong magnetic order, or give one to a crystal that really has none."], "caution": "The crystal's structure or ground state is in some doubt; see the notes after the results.", "values": {"sites": {"Co": {"Vzz_1e21_V_per_m2": 8.98, "asymmetry": 0.0, "Vzz_axis": "along c", "isotope": "59Co", "quadrupole_coupling_size_MHz": 91.2, "highest_NQR_line_MHz": 19.6}, "Sn": {"Vzz_1e21_V_per_m2": -0.72, "asymmetry": 0.0}, "F": {"Vzz_1e21_V_per_m2": 13.4, "asymmetry": 0.18}}}, "structure": {"cell": {"a": 5.176, "c": 13.853}, "sites": [["Co", "3a", 0, 0, 0], ["Sn", "3b", 0, 0, 0.5], ["F", "18f", 0.0066, 0.373, 0.2489]], "relaxed_in": "r²SCAN+U (U = 2.3 eV on Co)", "starting_structure": "a calculated one from the Materials Project"}, "ground_state": {"method": "r²SCAN+U", "program": "dft", "energy_above_hull_meV_per_atom": 0, "magnetic_order": "antiferromagnetic"}, "notes_on_the_results": {"notes": ["By Löwdin's projections, Co's d orbitals hold 7.16 electrons, and dxy + dx²−y² − (dxz + dyz)/2 − dz² is +0.34, with z along the axis of Vzz. These counts move charge from anions to cations, so they compare only between sites with like neighbours, and to about 0.03 electron. A positive imbalance makes Vzz more positive, but uneven p orbitals, which aren't counted, often outweigh it.", "The remaining notes are on the crystal's structure and ground state.", "The electrons with a U may settle in several states, and this is the lowest that a search found in this cell."]}, "run_times": {"this_property": ["r²SCAN+U single point with electric field gradients (16 atoms, 196 k-points, spin-polarised): 14 s on 16 vCPUs (Intel Xeon).", "r²SCAN+U single point (16 atoms, 196 k-points, spin-polarised): 10 s on 16 vCPUs (AMD EPYC).", "Together these used 6.4 vCPU-minutes."]}}